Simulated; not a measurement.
{"formula": "CuMgInTe3", "space_group": "Cm", "property": "point defect", "of": {"defect": "Mg on In's site"}, "method": {"name": "HSE06 supercell at one k-point, with the atoms held where r²SCAN+rVV10 left them after a search in PBEsol, and corrected for its size", "program": "VASP 6.6.1, with our DFT code for the band gap and the permittivities, and pydefect 0.10.1 for the correction"}, "notes": ["Charges from +1 to −1 were calculated, in a supercell of 48 atoms whose images lie 10.9 Å apart. There, at one mean-value k-point, away from Γ, VASP relaxed eight defect structures with PBEsol, and then, with r²SCAN+rVV10, the best at each charge that the defect held. A relaxation stops, often at its first step in the second functional, once it is predicted to gain under 4 meV more in the first or 8 meV in the second, and that gain is counted. One that runs out of steps may have up to 50 meV left. The size correction (after Kumagai and Oba) uses a static permittivity of 10.5 to 11.0 by axis.", "Only the nearest neighbours are listed, so longer bonds may be left out.", "The remaining notes are on the crystal's structure and ground state.", "r²SCAN+rVV10 puts Cu's and Ag's filled d levels too high, so such a compound's gap is typically 0.6 to 1.1 eV too narrow, and can close.", "With spin–orbit coupling a gap in r²SCAN+rVV10 is usually too narrow, so it needn't be nearer the real one than the gap without."], "caution": "Some of these results are doubtful; see the notes after them.", "structure": {"cell": {"a": 14.748, "b": 4.443, "c": 6.277, "beta": 115.18}, "sites": [["Cu", "2a", 0, 0, 0], ["Mg", "2a", 0.3384, 0, 0.3245], ["In", "2a", 0.6631, 0, 0.6373], ["Te", "2a", 0.1572, 0, 0.9131], ["Te", "2a", 0.4985, 0, 0.2042], ["Te", "2a", 0.8448, 0, 0.5957]], "relaxed_in": "r²SCAN+rVV10", "starting_structure": "a calculated one, made by putting other elements into a structure from the Materials Project or the Crystallography Open Database and relaxing it with the learned potential PET-OMat"}, "values": {"host_band_gap_eV": 1.42, "stable_charges": [0, -1], "further_charges_may_be_stable": true, "transition_levels": [{"charges": "0/-1", "above_valence_band_eV": null, "below_conduction_band_eV": null}]}, "ground_state": {"method": "r²SCAN+rVV10", "program": "our DFT code", "energy_above_hull_meV_per_atom": 27, "magnetic_order": "none"}, "notes_on_the_results": {"notes": ["VASP then ran HSE06 on two of the defect's structures and on the perfect cell, with the atoms held. Those are the states that were stable in r²SCAN or might become so, and the hybrid hasn't tested any other charge. The valence-band top is the perfect cell's highest level, moved by r²SCAN's step from its k-point to the true top, and the gap of 1.4 eV is HSE06's by our DFT code. These values leave out spin–orbit coupling, which narrows the ground state's gap by 0.12 eV.", "As the Fermi level rises through the gap, the defect's charge goes from 0 to −1. (0/−1) isn't settled: at a charge of 0, the search for a trapped hole found only one that has at most a quarter of its orbital on any one atom, and whose depth this method can't give. It isn't known whether the defect can turn positive.", "Counting from the valence-band top, the study from r²SCAN+rVV10's energies, in the same gap, has (0/−1) at 0.22 eV.", "At a charge of −1, it has 4 Te at 2.73 to 2.81 Å, where In had 4 Te at 2.77 to 2.84 Å.", "These further numbers aren't settled. By HSE06's own states, at 0 and −1, (0/−1) lies 0.07 eV inside the valence band."], "on_the_method": {"known_error": "This sort of defect wasn't checked systematically, but donors' levels deeper than 0.1 eV were 0.3 eV from measured ones on average, and anion vacancies' 0.5 eV."}}, "run_times": {"this_property": ["Our DFT code, r²SCAN single point, 2 runs (6 atoms): 12 s (48 k-points) and 22 s (192 k-points) on 4 vCPUs (AMD EPYC).", "Our DFT code, r²SCAN single point with band energies, 2 runs (6 atoms, 135 k-points): 18 s (bands at 22 k-points) and 35 s (bands at 164 k-points) on 4 vCPUs (AMD EPYC).", "Our DFT code, HSE06 single point with band energies (6 atoms, 72 k-points, bands at 3 k-points): 80 s on 16 vCPUs (AMD EPYC).", "Our DFT code, r²SCAN single point with band energies (6 atoms, 135 k-points, bands at 4 k-points): 12 s on 4 vCPUs (Intel Xeon 6975P-C).", "Our DFT code, r²SCAN DFPT Γ-point phonons, permittivity and Born charges with their ground state (6 atoms, 135 k-points, further k-points of its own for the field's response): 4.6 min on 4 vCPUs (Intel Xeon 6975P-C).", "pydefect, finite-size charge corrections, 15 runs: 1 to 5 s each on 4 vCPUs, summing to 39 s.", "Its runs, timed or not, include those on the perfect crystal, and the semilocal search for the defect's structures."]}}